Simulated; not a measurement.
{"formula": "C17H15N7O", "space_group": "P-1", "property": "electric field gradients and quadrupole couplings", "method": {"name": "r²SCAN+rVV10", "program": "dft", "known_error": "In our tests on 74 crystals, 83 quadrupole couplings of various elements lay typically 10% from the measured ones, and within 25% four times in five, though small ones can be far off."}, "notes": ["The gradients are for atoms at rest. Vzz is the tensor's principal value of largest size. A coupling is the size of eQVzz/h, for the isotope's tabulated quadrupole moment Q (Stone, IAEA, INDC(NDS)-0833, 2021). A site's number counts its element's sites in the structure's order.", "Our tests had no ²H, and no ¹⁴N in a molecule. Where water or a CH₃, NH₃ or NH₄ group turns, a measured coupling is an average, and can be far smaller.", "The remaining notes are on the crystal's structure and ground state.", "In a crystal of molecules, the gap in r²SCAN+rVV10 was typically 35 to 45% narrower than by G₀W₀ in our tests."], "structure": {"cell": {"a": 5.326, "b": 10.581, "c": 14.37, "alpha": 112.49, "beta": 95.72, "gamma": 92.51}, "sites": [["C", "2i", -0.0195, 0.1769, 0.0619], ["C", "2i", 0.0111, 0.2857, 0.4876], ["C", "2i", 0.0369, 0.3343, 0.4058], ["C", "2i", 0.0476, 0.0217, 0.7739], ["C", "2i", 0.0683, 0.1826, 0.5943], ["C", "2i", 0.1414, 0.1009, 0.6526], ["C", "2i", 0.1744, 0.2033, 0.5165], ["C", "2i", 0.1999, 0.4581, 0.8518], ["C", "2i", 0.22, 0.3919, 0.9182], ["C", "2i", 0.2235, 0.2262, 0.123], ["C", "2i", 0.2561, 0.9453, 0.7622], ["C", "2i", 0.3581, 0.0294, 0.637], ["C", "2i", 0.3658, 0.4996, 0.7077], ["C", "2i", 0.3782, 0.439, 0.7834], ["C", "2i", 0.4137, 0.949, 0.6917], ["C", "2i", 0.4143, 0.7039, 0.1543], ["C", "2i", 0.4172, 0.3095, 0.9158], ["H", "2i", 0.0786, 0.977, 0.1708], ["H", "2i", 0.0472, 0.5213, 0.8491], ["H", "2i", 0.0814, 0.4023, 0.9705], ["H", "2i", 0.2048, 0.2508, 0.2032], ["H", "2i", 0.2469, 0.7225, 0.3314], ["H", "2i", 0.2925, 0.8844, 0.8071], ["H", "2i", 0.2612, 0.7697, 0.1609], ["H", "2i", 0.3318, 0.6123, 0.5868], ["H", "2i", 0.3439, 0.1655, 0.4848], ["H", "2i", 0.2973, 0.3199, 0.1164], ["H", "2i", 0.3562, 0.1481, 0.0959], ["H", "2i", 0.4813, 0.0384, 0.5839], ["H", "2i", 0.4426, 0.2541, 0.965], ["H", "2i", 0.4237, 0.1108, 0.3206], ["H", "2i", 0.5215, 0.4847, 0.6613], ["O", "2i", 0.233, 0.326, 0.366], ["N", "2i", 0.0119, 0.9032, 0.28], ["N", "2i", 0.1418, 0.7467, 0.392], ["N", "2i", 0.1737, 0.6128, 0.6218], ["N", "2i", 0.1737, 0.5639, 0.6958], ["N", "2i", 0.18, 0.6832, 0.4557], ["N", "2i", 0.2139, 0.8639, 0.9869], ["N", "2i", 0.4311, 0.6414, 0.2193]], "relaxed_in": "r²SCAN+rVV10", "starting_structure": "a measured one from the Crystallography Open Database"}, "values": {"sites": {"C1": {"Vzz_1e21_V_per_m2": -4.01, "asymmetry": 0.02}, "C2": {"Vzz_1e21_V_per_m2": -1.17, "asymmetry": 0.74}, "C3": {"Vzz_1e21_V_per_m2": 3.14, "asymmetry": 0.65}, "C4": {"Vzz_1e21_V_per_m2": 3.07, "asymmetry": 0.57}, "C5": {"Vzz_1e21_V_per_m2": -2.24, "asymmetry": 0.16}, "C6": {"Vzz_1e21_V_per_m2": 2.39, "asymmetry": 0.54}, "C7": {"Vzz_1e21_V_per_m2": 1.75, "asymmetry": 0.24}, "C8": {"Vzz_1e21_V_per_m2": 2.89, "asymmetry": 0.13}, "C9": {"Vzz_1e21_V_per_m2": 3.57, "asymmetry": 0.17}, "C10": {"Vzz_1e21_V_per_m2": 2.15, "asymmetry": 0.35}, "C11": {"Vzz_1e21_V_per_m2": 2.88, "asymmetry": 0.12}, "C12": {"Vzz_1e21_V_per_m2": 2.62, "asymmetry": 0.24}, "C13": {"Vzz_1e21_V_per_m2": 2.55, "asymmetry": 0.36}, "C14": {"Vzz_1e21_V_per_m2": 2.57, "asymmetry": 0.56}, "C15": {"Vzz_1e21_V_per_m2": 3.84, "asymmetry": 0.02}, "C16": {"Vzz_1e21_V_per_m2": 3.38, "asymmetry": 0.7}, "C17": {"Vzz_1e21_V_per_m2": 3.12, "asymmetry": 0.03}, "H1": {"Vzz_1e21_V_per_m2": 2.74, "asymmetry": 0.08, "isotope": "2H", "quadrupole_coupling_size_MHz": 0.189, "highest_NQR_line_MHz": 0.146}, "H2": {"Vzz_1e21_V_per_m2": 2.91, "asymmetry": 0.05, "isotope": "2H", "quadrupole_coupling_size_MHz": 0.201, "highest_NQR_line_MHz": 0.154}, "H3": {"Vzz_1e21_V_per_m2": 2.87, "asymmetry": 0.05, "isotope": "2H", "quadrupole_coupling_size_MHz": 0.198, "highest_NQR_line_MHz": 0.151}, "H4": {"Vzz_1e21_V_per_m2": 2.52, "asymmetry": 0.05, "isotope": "2H", "quadrupole_coupling_size_MHz": 0.174, "highest_NQR_line_MHz": 0.133}, "H5": {"Vzz_1e21_V_per_m2": 2.53, "asymmetry": 0.18, "isotope": "2H", "quadrupole_coupling_size_MHz": 0.175, "highest_NQR_line_MHz": 0.139}, "H6": {"Vzz_1e21_V_per_m2": 2.89, "asymmetry": 0.07, "isotope": "2H", "quadrupole_coupling_size_MHz": 0.2, "highest_NQR_line_MHz": 0.153}, "H7": {"Vzz_1e21_V_per_m2": 2.79, "asymmetry": 0.05, "isotope": "2H", "quadrupole_coupling_size_MHz": 0.193, "highest_NQR_line_MHz": 0.147}, "H8": {"Vzz_1e21_V_per_m2": 3.2, "asymmetry": 0.2, "isotope": "2H", "quadrupole_coupling_size_MHz": 0.221, "highest_NQR_line_MHz": 0.177}, "H9": {"Vzz_1e21_V_per_m2": 3.04, "asymmetry": 0.06, "isotope": "2H", "quadrupole_coupling_size_MHz": 0.21, "highest_NQR_line_MHz": 0.161}, "H10": {"Vzz_1e21_V_per_m2": 2.78, "asymmetry": 0.04, "isotope": "2H", "quadrupole_coupling_size_MHz": 0.192, "highest_NQR_line_MHz": 0.146}, "H11": {"Vzz_1e21_V_per_m2": 2.7, "asymmetry": 0.04, "isotope": "2H", "quadrupole_coupling_size_MHz": 0.186, "highest_NQR_line_MHz": 0.142}, "H12": {"Vzz_1e21_V_per_m2": 2.91, "asymmetry": 0.07, "isotope": "2H", "quadrupole_coupling_size_MHz": 0.201, "highest_NQR_line_MHz": 0.154}, "H13": {"Vzz_1e21_V_per_m2": 2.88, "asymmetry": 0.06, "isotope": "2H", "quadrupole_coupling_size_MHz": 0.199, "highest_NQR_line_MHz": 0.152}, "H14": {"Vzz_1e21_V_per_m2": 2.77, "asymmetry": 0.05, "isotope": "2H", "quadrupole_coupling_size_MHz": 0.191, "highest_NQR_line_MHz": 0.146}, "H15": {"Vzz_1e21_V_per_m2": 2.55, "asymmetry": 0.1, "isotope": "2H", "quadrupole_coupling_size_MHz": 0.176, "highest_NQR_line_MHz": 0.137}, "O": {"Vzz_1e21_V_per_m2": -15.2, "asymmetry": 0.26, "isotope": "17O", "quadrupole_coupling_size_MHz": 9.41, "highest_NQR_line_MHz": 2.78}, "N1": {"Vzz_1e21_V_per_m2": -9.61, "asymmetry": 0.22, "Vzz_axis": "at 58° to its shortest bond (to C)", "isotope": "14N", "quadrupole_coupling_size_MHz": 4.75, "highest_NQR_line_MHz": 3.83}, "N2": {"Vzz_1e21_V_per_m2": 5.35, "asymmetry": 0.78, "Vzz_axis": "at 77° to the line to its nearest atom, an H", "isotope": "14N", "quadrupole_coupling_size_MHz": 2.64, "highest_NQR_line_MHz": 2.5}, "N3": {"Vzz_1e21_V_per_m2": -8.51, "asymmetry": 0.62, "Vzz_axis": "at 89° to the line to its nearest atom, an H", "isotope": "14N", "quadrupole_coupling_size_MHz": 4.21, "highest_NQR_line_MHz": 3.81}, "N4": {"Vzz_1e21_V_per_m2": -11.3, "asymmetry": 0.24, "Vzz_axis": "at 42° to its shortest bond (to C)", "isotope": "14N", "quadrupole_coupling_size_MHz": 5.58, "highest_NQR_line_MHz": 4.52}, "N5": {"Vzz_1e21_V_per_m2": -9.0, "asymmetry": 0.58, "Vzz_axis": "at 68° to its shortest bond (to N)", "isotope": "14N", "quadrupole_coupling_size_MHz": 4.45, "highest_NQR_line_MHz": 3.98}, "N6": {"Vzz_1e21_V_per_m2": -7.8, "asymmetry": 0.04, "Vzz_axis": "towards a neighbouring C", "isotope": "14N", "quadrupole_coupling_size_MHz": 3.85, "highest_NQR_line_MHz": 2.93}, "N7": {"Vzz_1e21_V_per_m2": -8.74, "asymmetry": 0.24, "Vzz_axis": "at 57° to its shortest bond (to C)", "isotope": "14N", "quadrupole_coupling_size_MHz": 4.32, "highest_NQR_line_MHz": 3.5}}}, "ground_state": {"method": "r²SCAN+rVV10", "program": "dft", "energy_above_hull_meV_per_atom": 245, "magnetic_order": "none"}, "notes_on_the_results": {"notes": ["By Löwdin's projections, N1's p orbital along the axis of Vzz holds 1.62 electrons, and the two across it 1.15 each on average; N4's p orbital along the axis of Vzz holds 1.58 electrons, and the two across it 1.08 each on average; N5's p orbital along the axis of Vzz holds 1.54 electrons, and the two across it 1.11 each on average. These counts move charge from anions to cations, so they compare only between sites with like neighbours, and to about 0.03 electron. In our tests such counts followed large changes of a gradient, but not always those of about 10%.", "The remaining notes are on the crystal's structure and ground state.", "Its volume ends 7% smaller than in the measured structure from which it began. The calculation leaves out thermal and zero-point expansion."]}, "run_times": {"this_property": ["r²SCAN+rVV10 single point with electric field gradients (80 atoms, 72 k-points): 45 s on 16 vCPUs (Intel Xeon).", "r²SCAN+rVV10 single point (80 atoms, 72 k-points): 1.8 min on 16 vCPUs (Intel Xeon).", "Together these used 41 vCPU-minutes."]}}